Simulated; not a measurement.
{"formula": "La2MgIr3Al4", "space_group": "P-4m2", "property": "Mössbauer parameters", "of": {"nucleus": "193Ir"}, "method": {"name": "r²SCAN", "program": "dft", "known_error": "These runs use's own PAW data, which differ from the ground state's."}, "notes": ["Spin–orbit coupling is left out, which can move the gradients at and beside Ir. In our tests it moved some heavy elements' by next to nothing, and Bi's in Bi₂Se₃ by over half."], "structure": {"cell": {"a": 4.192, "c": 11.202}, "sites": [["La", "2g", 0, 0.5, 0.2642], ["Mg", "1a", 0, 0, 0], ["Ir", "1b", 0.5, 0.5, 0], ["Ir", "2g", 0, 0.5, 0.6297], ["Al", "1c", 0.5, 0.5, 0.5], ["Al", "1d", 0, 0, 0.5], ["Al", "2g", 0, 0.5, 0.8603]], "relaxed_in": "r²SCAN", "starting_structure": "a calculated one from the Alexandria database"}, "values": {"sites": {"Ir1": {"isomer_shift_mm_per_s": 0.63, "quadrupole_splitting_mm_per_s": -3.02, "Vzz_1e21_V_per_m2": -19.6, "asymmetry": 0, "Vzz_axis": "along c"}, "Ir2": {"isomer_shift_mm_per_s": 1.69, "quadrupole_splitting_mm_per_s": -2.5, "Vzz_1e21_V_per_m2": -16.2, "asymmetry": 0.11, "Vzz_axis": "along c (towards a neighbouring Al)"}}, "mean_isomer_shift_mm_per_s": 1.34}, "ground_state": {"method": "r²SCAN", "program": "dft", "energy_above_hull_meV_per_atom": 96, "magnetic_order": "none"}, "notes_on_the_results": {"notes": ["The parameters are for atoms at rest. Velocities are for the γ ray of 73 keV. The splitting has the sign of eQVzz, for the ground level's tabulated quadrupole moment Q of +751 mb (Stone, IAEA, INDC(NDS)-0833, 2021). A site's number counts its element's sites in the structure's order.", "By Löwdin's projections in the DFT code, Ir1's d orbitals hold 8.26 electrons, and dxy + dx²−y² − (dxz + dyz)/2 − dz² is +0.01, with z along the axis of Vzz; Ir2's d orbitals hold 8.23 electrons, and dxy + dx²−y² − (dxz + dyz)/2 − dz² is +0.01, with z along the axis of Vzz. These counts move charge from anions to cations, so they compare only between sites with like neighbours, and to about 0.03 electron. A positive imbalance makes Vzz more positive, but uneven p orbitals, which aren't counted, often outweigh it.", "The isomer shift is against Ir metal, from the density at the nucleus by a straight line that is fitted to the measured shifts of 7 sites. So few sites make the known error itself unsure, and five of them are complex ions, which we calculated in salts of our own choice."]}, "run_times": {"this_property": ["r²SCAN single point with electric field gradients (10 atoms, 1,960 k-points): 2.0 min on 4 vCPUs (Intel Xeon).", "r²SCAN single point with electric field gradients on a coarser k-mesh as a check (10 atoms, 968 k-points): 78 s on 4 vCPUs (Intel Xeon).", "r²SCAN single point (10 atoms, 432 k-points): 31 s on 4 vCPUs (AMD EPYC).", "Together these used 15 vCPU-minutes."]}}